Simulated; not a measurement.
{"subject": "A step of wet etching: the Ti–N bond of Ti(OOH)(OH)₂–NHTi(OH)₃, attacked in water by HF with H₃O⁺, with 3 further water molecules", "context": "The cluster is a free molecule that stands for one site of titanium nitride in peroxide, with no lattice to hold it. A metal starts with at most four neighbours here, fewer than it has in many solids, and so may react far more easily than its film. Its levels include its uptake of water, which is taken to be fast, so they aren't like for like with a nonmetal's. It can take up only the case's own few waters, which it shares with any second metal, so it may still have too few. The etchant is met in acidified HF. Clusters and etchants are crossed systematically, so this needn't be a workable etch, and one step's rate isn't a film's etch rate.", "cluster_smiles": "O[O][Ti:1]([OH])([OH])[NH:2][Ti]([OH])([OH])[OH]", "etchant_smiles": "[FH:3].[OH3+]", "numbered_atoms": "1 is the centre, 2 leaves it, and 3 or an atom like it attacks. Protons on N, O, S and halogens are free to move, so the names are of the starting forms.", "total_charge": 1, "method": {"search": "A learned potential (OrbMol-v2), with a correction for the solvent that we fitted to DFT, searched at random for the complexes, intermediates and saddles, with protons passing directly or by way of the other molecules. It kept only paths on which the named etchant breaks the named bond, though a water may bind the centre too, and which leave the cluster's other bonds whole. So an attack by another of the molecules, on another bond or on a capping group may be faster. It also left out structures with a further bridge to a metal, which can be much lower. Most of that search ran on a quicker network that we taught to copy the potential, which then refined the lowest. A second search tried more of the waters on each metal, and other ways of sharing them and their protons, at the minima and saddles of the likelier paths, and a third did so again at those that then seemed to decide the barrier. DFT converged those that seemed clearly lower, and ωB97M-V chose among them. B3LYP-D4 binds each of a metal's ligands about 10 kJ/mol more weakly than ωB97M-V. That, and its liking for H₃O⁺, were then allowed for in choosing those forms, the paths and the side wells. All structures are closed shells, so no path by way of radicals, or of the solid's own electrons and holes, was searched.", "structures_and_vibrations": "B3LYP-D4 in PySCF, in a C-PCM continuum of water with SMD's radii (but at least 2 Å for metals), then converged the lowest candidates, followed each saddle downhill to both its ends by relaxations in short steps, and gave the vibrations, by differences of its forces. Its basis is def2-SVP on H to F, and def2-TZVP on heavier atoms without the main groups' f functions, with diffuse functions on N, chalcogens and halogens. Every structure, vibration and energy here is from DFT or beyond. ", "energies": "Final energies are single points by PySCF, in the def2-TZVPD basis with density fitting, in SMD's continuum of water at 25 °C, with SMD18's radii for Br and I and at least 2 Å for each metal. Elements past Kr have def2's scalar-relativistic core potentials, and there is no other relativity, no spin–orbit coupling and no counterpoise correction. The second continuum is C-PCM, with 1.2 times the van der Waals radii (1.32 Å for H, and at least 2.4 Å for metals) and no surface tensions. The values in a vacuum are on the same structures. There most ions with two or more negative charges don't bind their last electrons, which only the basis holds in. CCSD(T) is a composite estimate of its basis limit in a vacuum, with ωB97M-V's solvation energy added: Hartree–Fock in quadruple zeta, MP2's correlation extrapolated from triple and quadruple zeta (both by PySCF), and Psi4's DLPNO-CCSD(T) less its local MP2 in triple zeta, with its normal cut-offs, but for a tight one on pairs and looser ones on triples. The bases are jun-cc-pV(n+d)Z for H, B to F and Al to Cl, cc-pwCVnZ for the d block, and aug-cc-pwCVnZ less its highest diffuse shell for the heavier p block, with core potentials from Cu on. The d block's outer cores and the heavier p block's d shells are correlated, and other cores are frozen. On 14 small reactions of ours, the local approximation was 0.014 eV (0.6% of their mean size) from canonical CCSD(T) on average, and at most 0.04 eV (3%), and bound every complex a little too weakly.", "charges_and_bond_orders": "Charges, Wiberg's bond orders (both in intrinsic atomic orbitals) and frontier levels are ωB97M-V's in SMD. Atoms are numbered by their lines in that point's own structure, and angles are in degrees.", "free_energies": "A free energy adds to each method's energy the zero-point and thermal terms of a rigid rotor and harmonic oscillator, with Grimme's free-rotor entropy for soft modes, at 1 mol/L. Each state is the lowest arrangement that was found for it, with no symmetry number or entropy of conformers, so values are for one bond. Changes of conformer and of hydrogen bonds, the moves of protons away from an intermediate's centre or within the reactants' and products' complexes, and a metal's uptake of water are all taken to be fast.", "barriers_and_rates": "The barrier is the largest rise in free energy along the path, from the separate reactants, their complex, or any intermediate that is reached before that rise's top. B3LYP-D4, with estimated thermal terms, judges which minima off the path are so reached. But where such a minimum seemed deep enough to raise the barrier, and its way in lay within about 30 kJ/mol of that top, ωB97M-V at 25 °C settles it for all methods. Every method's barrier is along the path that is lowest by ωB97M-V, which needn't be its own lowest. Rates are Eyring's, with no tunnelling or recrossing. The continuum is that of pure water at 25 °C at every temperature, which is a rough stand-in for a hot or concentrated bath, and its own entropy is counted in the energy. Bringing molecules together costs a gas's entropy here, so a barrier from the separate reactants probably grows too fast with temperature, by roughly 15 kJ/mol in 100 K, and these rates give no reliable activation energy."}, "known_errors": "These calculations missed their check against measurements, in every method. On 31 measured rates of molecules in water, ωB97M-V's barriers are 13 kJ/mol (17%) off on average, which is over a hundredfold in rate. It orders 49 of 53 clearly different pairs of molecules' rates rightly, but its differences are about as far off as the measured ones are large. Against 19 etch rates of Si, Ge and their compounds, each taken as one site's barrier, it's 27 kJ/mol (30%) off, and orders only 16 of 21 clear pairs rightly, so it doesn't predict selectivities. Its 22 activation energies are 30 kJ/mol (51%) too low on average. No molecule tested an oxidation, fluoride's attack on Si, or any bond of Si or Ge but Si–O, and nothing tested HfO₂, ZrO₂, a low-k film or any III–V compound but AlN. For metals, ωB97M-V's barriers are 15 kJ/mol (29%) too low on average for eight exchanges on dissolved Al and Ga. Against nine etch rates of metals' oxides they are 44 (54%) too low, and order only 8 of 14 clear pairs rightly. In our own tests, three new searches in place of the one, with an earlier and less thorough way of following them up, moved 102 barriers by 4 kJ/mol (6%) on average, 13 of them by over 10, and by at most 26. Converging and vibrating the structures again in a triple-zeta basis on every atom moved 21 smaller cases' barriers by 1.2 kJ/mol (1.4%) on average, and by at most 4. The forces leave out the grid's response. Adding it, on a finer grid, moved 34 structures' free energies by 0.3 kJ/mol on average (0.4% of a typical barrier), and by at most 3.", "separate_reactants": {"about": "The zero of every level is the cluster alone at 1 mol/L, and the etchant together with its waters at 1 mol/L, each in the continuum. That leaves out the coming together of HF and H₃O⁺ from a dilute bath, whose free energy is +21 kJ/mol by ωB97M-V at 1 mol/L, from three waters round each. The cluster's form has NH₂(Ti)(Ti) and O(Ti) in place of the named form's NH(Ti)(Ti) and OH(Ti), since none was found that is clearly lower by ωB97M-V. Its metal has taken up no more water there, so the other levels include any that it then binds.", "cluster": {"centre": "Ti3", "centre's_charge": 1.51, "centre's_neighbours": [{"atoms": "Ti3–N6", "group": "NH₂(Ti), which leaves", "length_ang": 2.068, "bond_order": 0.58, "charge": -0.94, "hydrogen_bonds_accepted": 0}, {"atoms": "Ti3–O1", "group": "OH(O)", "length_ang": 2.08, "bond_order": 0.37, "charge": -0.38, "hydrogen_bonds_accepted": 0, "angle_from_the_leaving_atom": 87}, {"atoms": "Ti3–O2", "group": "O(O)", "length_ang": 1.869, "bond_order": 0.8, "charge": -0.42, "hydrogen_bonds_accepted": 0, "angle_from_the_leaving_atom": 120}, {"atoms": "Ti3–O4", "group": "OH", "length_ang": 1.803, "bond_order": 1.06, "charge": -0.74, "hydrogen_bonds_accepted": 0, "angle_from_the_leaving_atom": 98}, {"atoms": "Ti3–O5", "group": "OH", "length_ang": 1.798, "bond_order": 1.06, "charge": -0.75, "hydrogen_bonds_accepted": 0, "angle_from_the_leaving_atom": 110}], "highest_filled_eV": -10.706, "lowest_empty_eV": 0.516}, "etchant_with_its_waters": {"molecules": "HF + H₃O⁺ + 3 H₂O", "highest_filled_eV": -12.274, "imaginary_modes_counted_as_real_per_cm": ["30i"]}}, "mechanism": "binding first: the metal takes a new group, beside its waters or in place of one, and the bond breaks afterwards", "lowest_path_found": [{"point": "the reactants' complex", "molecules": "Ti₂H₁₅NO₁₀²⁺ + F⁻ + H₂O", "free_energy_at_25_C_kJ_per_mol": {"ωB97M-V": -60.2, "PBE0-D3(BJ)": -36.3, "r²SCAN-D4": -44.5, "LC-ωPBE-D3(BJ)": -54.2, "ωB97M-V in C-PCM": -64.7}, "energy_without_thermal_terms_by_ωB97M-V_kJ_per_mol": -150.7, "centre": "Ti3", "centre's_charge": 1.5, "centre's_neighbours": [{"atoms": "Ti3–N6", "group": "NH₂(Ti), which leaves", "length_ang": 2.121, "bond_order": 0.52, "charge": -0.93, "hydrogen_bonds_accepted": 0}, {"atoms": "Ti3–O1", "group": "OH(O)", "length_ang": 2.055, "bond_order": 0.39, "charge": -0.38, "hydrogen_bonds_accepted": 0, "angle_from_the_leaving_atom": 98}, {"atoms": "Ti3–O2", "group": "O(O)", "length_ang": 1.884, "bond_order": 0.76, "charge": -0.4, "hydrogen_bonds_accepted": 1, "angle_from_the_leaving_atom": 104}, {"atoms": "Ti3–O4", "group": "OH", "length_ang": 1.818, "bond_order": 1.05, "charge": -0.74, "hydrogen_bonds_accepted": 0, "angle_from_the_leaving_atom": 151}, {"atoms": "Ti3–O5", "group": "OH", "length_ang": 1.902, "bond_order": 0.75, "charge": -0.78, "hydrogen_bonds_accepted": 1, "angle_from_the_leaving_atom": 82}, {"atoms": "Ti3–O15", "group": "OH₂", "length_ang": 2.134, "bond_order": 0.35, "charge": -0.71, "hydrogen_bonds_accepted": 0, "angle_from_the_leaving_atom": 78}]}, {"point": "saddle 1", "what": "Between the two ends of its descents, Ti3–F11 forms.", "unstable_mode_per_cm": "80i", "that_mode_mostly_changes": ["Ti3–F11"], "free_energy_at_25_C_kJ_per_mol": {"ωB97M-V": -29.8, "PBE0-D3(BJ)": -4.8, "r²SCAN-D4": -11.1, "LC-ωPBE-D3(BJ)": -20.8, "ωB97M-V in C-PCM": -32.0}, "energy_without_thermal_terms_by_ωB97M-V_kJ_per_mol": -105.6, "centre": "Ti3", "centre's_charge": 1.5, "centre's_neighbours": [{"atoms": "Ti3–N6", "group": "NH₂(Ti), which leaves", "length_ang": 2.033, "bond_order": 0.63, "charge": -0.93, "hydrogen_bonds_accepted": 0}, {"atoms": "Ti3–O1", "group": "OH(O)", "length_ang": 2.112, "bond_order": 0.33, "charge": -0.38, "hydrogen_bonds_accepted": 0, "angle_from_the_leaving_atom": 89}, {"atoms": "Ti3–O2", "group": "O(O)", "length_ang": 1.863, "bond_order": 0.83, "charge": -0.4, "hydrogen_bonds_accepted": 0, "angle_from_the_leaving_atom": 116}, {"atoms": "Ti3–O4", "group": "OH", "length_ang": 1.789, "bond_order": 1.1, "charge": -0.72, "hydrogen_bonds_accepted": 0, "angle_from_the_leaving_atom": 105}, {"atoms": "Ti3–O5", "group": "OH", "length_ang": 1.839, "bond_order": 0.9, "charge": -0.77, "hydrogen_bonds_accepted": 2, "angle_from_the_leaving_atom": 115}, {"atoms": "Ti3–F11", "group": "FH", "length_ang": 3.027, "bond_order": 0.04, "charge": -0.59, "hydrogen_bonds_accepted": 0, "angle_from_the_leaving_atom": 76}]}, {"point": "intermediate 1", "what": "an intermediate with the bond whole, and a new group other than water on the metal", "molecules": "Ti₂H₁₅NO₁₀F⁺ + H₂O", "free_energy_at_25_C_kJ_per_mol": {"ωB97M-V": -93.1, "PBE0-D3(BJ)": -59.3, "r²SCAN-D4": -76.7, "LC-ωPBE-D3(BJ)": -80.3, "ωB97M-V in C-PCM": -105.8}, "energy_without_thermal_terms_by_ωB97M-V_kJ_per_mol": -181.2, "centre": "Ti3", "centre's_charge": 1.5, "centre's_neighbours": [{"atoms": "Ti3–N6", "group": "NH₂(Ti), which leaves", "length_ang": 2.14, "bond_order": 0.47, "charge": -0.93, "hydrogen_bonds_accepted": 0}, {"atoms": "Ti3–O1", "group": "OH(O)", "length_ang": 2.107, "bond_order": 0.37, "charge": -0.37, "hydrogen_bonds_accepted": 0, "angle_from_the_leaving_atom": 91}, {"atoms": "Ti3–O2", "group": "O(O)", "length_ang": 1.9, "bond_order": 0.74, "charge": -0.4, "hydrogen_bonds_accepted": 1, "angle_from_the_leaving_atom": 92}, {"atoms": "Ti3–O4", "group": "OH", "length_ang": 1.833, "bond_order": 1.01, "charge": -0.76, "hydrogen_bonds_accepted": 0, "angle_from_the_leaving_atom": 162}, {"atoms": "Ti3–O5", "group": "OH₂", "length_ang": 2.187, "bond_order": 0.3, "charge": -0.72, "hydrogen_bonds_accepted": 0, "angle_from_the_leaving_atom": 79}, {"atoms": "Ti3–F11", "group": "F", "length_ang": 1.854, "bond_order": 0.69, "charge": -0.55, "hydrogen_bonds_accepted": 0, "angle_from_the_leaving_atom": 92}, {"atoms": "Ti3–O12", "group": "OH₂", "length_ang": 2.246, "bond_order": 0.26, "charge": -0.71, "hydrogen_bonds_accepted": 0, "angle_from_the_leaving_atom": 81}]}, {"point": "saddle 2", "what": "Between the two ends of its descents, Ti3–O1 goes from 2.11 to 2.03 Å and Ti3–N6 breaks.", "unstable_mode_per_cm": "67i", "that_mode_mostly_changes": ["Ti3–N6"], "free_energy_at_25_C_kJ_per_mol": {"ωB97M-V": -61.2, "PBE0-D3(BJ)": -35.9, "r²SCAN-D4": -48.3, "LC-ωPBE-D3(BJ)": -44.3, "ωB97M-V in C-PCM": -83.2}, "energy_without_thermal_terms_by_ωB97M-V_kJ_per_mol": -135.4, "centre": "Ti3", "centre's_charge": 1.54, "centre's_neighbours": [{"atoms": "Ti3–N6", "group": "NH₂(Ti), which leaves", "length_ang": 2.953, "bond_order": 0.07, "charge": -0.84, "hydrogen_bonds_accepted": 0}, {"atoms": "Ti3–O1", "group": "OH(O)", "length_ang": 2.06, "bond_order": 0.38, "charge": -0.39, "hydrogen_bonds_accepted": 0, "angle_from_the_leaving_atom": 86}, {"atoms": "Ti3–O2", "group": "O(O)", "length_ang": 1.883, "bond_order": 0.76, "charge": -0.44, "hydrogen_bonds_accepted": 0, "angle_from_the_leaving_atom": 79}, {"atoms": "Ti3–O4", "group": "OH", "length_ang": 1.8, "bond_order": 1.07, "charge": -0.74, "hydrogen_bonds_accepted": 0, "angle_from_the_leaving_atom": 172}, {"atoms": "Ti3–O5", "group": "OH", "length_ang": 1.869, "bond_order": 0.81, "charge": -0.8, "hydrogen_bonds_accepted": 1, "angle_from_the_leaving_atom": 74}, {"atoms": "Ti3–F11", "group": "F", "length_ang": 1.821, "bond_order": 0.73, "charge": -0.53, "hydrogen_bonds_accepted": 0, "angle_from_the_leaving_atom": 72}]}, {"point": "the products' complex", "molecules": "TiH₇O₆F + TiH₁₀NO₅⁺", "free_energy_at_25_C_kJ_per_mol": {"ωB97M-V": -176.3, "PBE0-D3(BJ)": -136.5, "r²SCAN-D4": -157.2, "LC-ωPBE-D3(BJ)": -165.8, "ωB97M-V in C-PCM": -187.1}, "energy_without_thermal_terms_by_ωB97M-V_kJ_per_mol": -268.3, "centre": "Ti3", "centre's_charge": 1.48, "centre's_neighbours": [{"atoms": "Ti3–N6", "group": "NH₃(Ti), which leaves", "length_ang": 6.341, "bond_order": 0, "charge": -0.78, "hydrogen_bonds_accepted": 0}, {"atoms": "Ti3–O1", "group": "O(O)", "length_ang": 1.868, "bond_order": 0.84, "charge": -0.43, "hydrogen_bonds_accepted": 0}, {"atoms": "Ti3–O2", "group": "O(O)", "length_ang": 1.861, "bond_order": 0.86, "charge": -0.42, "hydrogen_bonds_accepted": 0}, {"atoms": "Ti3–O4", "group": "OH", "length_ang": 1.949, "bond_order": 0.61, "charge": -0.81, "hydrogen_bonds_accepted": 2}, {"atoms": "Ti3–O5", "group": "OH₂", "length_ang": 2.178, "bond_order": 0.3, "charge": -0.69, "hydrogen_bonds_accepted": 0}, {"atoms": "Ti3–F11", "group": "F", "length_ang": 1.861, "bond_order": 0.67, "charge": -0.57, "hydrogen_bonds_accepted": 0}, {"atoms": "Ti3–O14", "group": "OH₂", "length_ang": 2.271, "bond_order": 0.24, "charge": -0.71, "hydrogen_bonds_accepted": 0}, {"atoms": "Ti3–O15", "group": "OH₂", "length_ang": 2.115, "bond_order": 0.37, "charge": -0.71, "hydrogen_bonds_accepted": 0}]}], "barrier": {"at_25_C_kJ_per_mol": {"ωB97M-V": 31.9, "PBE0-D3(BJ)": 31.5, "r²SCAN-D4": 33.4, "LC-ωPBE-D3(BJ)": 36.0, "ωB97M-V in C-PCM": 32.7}, "range_over_the_methods_kJ_per_mol": 4.5, "that_range_as_percent_of_ωB97M-V's_barrier": 14, "by_ωB97M-V_it_runs": "from intermediate 1 to saddle 2", "its_parts_by_ωB97M-V_kJ_per_mol": {"energy_in_a_vacuum": -26.6, "the_continuum": 72.4, "zero_point_energy": -12.5, "thermal_enthalpy": 0.4, "minus_T_times_entropy": -1.9}, "the_same_rise_by_the_structures'_B3LYP-D4_kJ_per_mol": 13.0}, "rates": [{"celsius": 25, "barrier_by_ωB97M-V_kJ_per_mol": 31.9, "log10_of_the_rate_per_second_with_1_mol_per_L_of_etchant_with_its_parts_together": {"ωB97M-V": 7.2, "PBE0-D3(BJ)": 7.3, "r²SCAN-D4": 6.9, "LC-ωPBE-D3(BJ)": 6.5, "ωB97M-V in C-PCM": 7.1}}, {"celsius": 80, "barrier_by_ωB97M-V_kJ_per_mol": 31.7, "log10_of_the_rate_per_second_with_1_mol_per_L_of_etchant_with_its_parts_together": {"ωB97M-V": 8.2, "PBE0-D3(BJ)": 8.4, "r²SCAN-D4": 8.2, "LC-ωPBE-D3(BJ)": 7.6, "ωB97M-V in C-PCM": 8.3}}], "ways_into_side_wells": [{"from": "intermediate 1", "to": "an intermediate with the bond whole, and a new group other than water on the metal", "point": "saddle 3", "what": "Between the two ends of its descents, H24 moves from O13 to O2.", "unstable_mode_per_cm": "404i", "that_mode_mostly_changes": ["O2–H24", "O13–H24"], "free_energy_at_25_C_kJ_per_mol": {"ωB97M-V": -44.3, "PBE0-D3(BJ)": -25.6, "r²SCAN-D4": -37.2, "LC-ωPBE-D3(BJ)": -35.2, "ωB97M-V in C-PCM": -54.2}, "energy_without_thermal_terms_by_ωB97M-V_kJ_per_mol": -117.8, "centre": "Ti3", "centre's_charge": 1.57, "centre's_neighbours": [{"atoms": "Ti3–N6", "group": "NH₂(Ti), which leaves", "length_ang": 2.064, "bond_order": 0.58, "charge": -0.92, "hydrogen_bonds_accepted": 0}, {"atoms": "Ti3–O2", "group": "O(O)", "length_ang": 2.033, "bond_order": 0.48, "charge": -0.43, "hydrogen_bonds_accepted": 1, "angle_from_the_leaving_atom": 86}, {"atoms": "Ti3–O4", "group": "OH", "length_ang": 1.878, "bond_order": 0.8, "charge": -0.79, "hydrogen_bonds_accepted": 1, "angle_from_the_leaving_atom": 86}, {"atoms": "Ti3–O5", "group": "OH", "length_ang": 1.801, "bond_order": 1.06, "charge": -0.74, "hydrogen_bonds_accepted": 0, "angle_from_the_leaving_atom": 112}, {"atoms": "Ti3–F11", "group": "F", "length_ang": 1.829, "bond_order": 0.74, "charge": -0.53, "hydrogen_bonds_accepted": 0, "angle_from_the_leaving_atom": 133}], "other_changing_bonds": [{"atoms": "O2–H24", "length_ang": 1.257, "bond_order": 0.38}, {"atoms": "O13–H24", "length_ang": 1.162, "bond_order": 0.46}]}], "net_reaction": {"about": "That bond's reaction with the neutral reagent, between separate molecules in the continuum with no explicit water, each at 1 mol/L but for water, which is pure. The form of O[O][Ti]([OH])([OH])[NH][Ti]([OH])([OH])[OH] that is used has NH₂(Ti)(Ti) and O(Ti) in place of the named form's NH(Ti)(Ti) and OH(Ti), since none was found that is clearly lower by ωB97M-V. The form of [NH2][Ti]([OH])([OH])[OH] that is used has NH₃(Ti) and O(Ti) in place of the named form's NH₂(Ti) and OH(Ti), since none was found that is clearly lower by ωB97M-V. Against eight measured equilibria, ωB97M-V's net reactions are 28 kJ/mol (109%) too favourable for the four in which HF replaces a borate's OH, and 6 (47%) off on average for the rest. Against the NBS tables (Wagman et al., J. Phys. Chem. Ref. Data 11, Suppl. 2, 1982), ωB97M-V in SMD hydrates a lone HF 14 kJ/mol (43%) too weakly, and a water 4 kJ/mol (16%) too strongly, which by itself makes the side with HF too high.", "smiles": "F + O[O][Ti]([OH])([OH])[NH][Ti]([OH])([OH])[OH] >> O[O][Ti]([OH])([OH])[F] + [NH2][Ti]([OH])([OH])[OH]", "free_energy_at_25_C_kJ_per_mol": {"ωB97M-V": -96.7, "PBE0-D3(BJ)": -86.2, "r²SCAN-D4": -92.2, "LC-ωPBE-D3(BJ)": -95.6, "CCSD(T)": -100.4, "ωB97M-V in C-PCM": -94.2}, "energy_without_thermal_terms_by_ωB97M-V_kJ_per_mol": -87.4}, "other_saddles_or_held_points": {"about": "These are the structures' own B3LYP-D4 energies, with no thermal terms, above the reactants' complex. None is on the paths above.", "list": [{"between": ["the products' complex", "an intermediate with the bond whole, and a new group other than water on the metal"], "is_a_saddle": true, "energy_kJ_per_mol": 36.5, "changing_bonds_ang": ["Ti–N 3.35"]}, {"between": ["intermediate 1", "a side reaction's product"], "is_a_saddle": true, "energy_kJ_per_mol": 41.2, "changing_bonds_ang": ["O–H 1.03", "Ti–F 2.80", "F–H 1.50"]}, {"between": ["the reactants' complex", "an intermediate with the bond whole, and a new group other than water on the metal"], "is_a_saddle": true, "energy_kJ_per_mol": 46.8, "changing_bonds_ang": ["Ti–F 2.43"]}]}, "starts_in_the_search": 7739, "series": ["Ti(OH)₂–NHTi(OH)₃, with OH or OOH on the centre, in which what changes is the number of OOH groups on the centre", "Ti(OOH)(OH)₂–NHTi(OH)₃ with each etchant"], "structures_ang": {"the separate cluster": ["O 0.306 1.453 1.541", "O -0.389 2.413 0.696", "Ti 0.699 1.477 -0.501", "O -0.212 1.579 -2.054", "O 2.331 2.186 -0.757", "N 0.823 -0.584 -0.375", "Ti -0.826 -1.591 0.425", "O -0.344 -3.295 0.944", "O -1.180 -0.556 1.719", "O -2.134 -1.607 -0.872", "H -0.382 0.675 1.721", "H -1.145 1.363 -2.215", "H 2.814 2.800 -0.179", "H 1.059 -0.968 -1.298", "H -0.162 -3.550 1.862", "H 1.618 -0.811 0.239", "H -2.877 -0.984 -0.896"], "the reactants' complex": ["O -0.497 -1.835 -1.606", "O 0.446 -2.261 -0.590", "Ti -1.061 -1.652 0.362", "O -2.073 -3.135 0.648", "O -0.225 -1.701 2.069", "N -0.705 0.428 0.581", "Ti 1.177 1.393 0.798", "O 0.737 2.830 1.440", "O 1.073 1.912 -1.189", "O -2.455 0.778 -2.415", "F 0.172 0.175 -2.740", "O 2.354 -0.379 -0.167", "O 3.258 1.898 0.944", "O 1.368 0.215 2.486", "O -2.888 -0.828 -0.369", "H -0.121 -0.947 -2.079", "H -2.981 -3.225 0.980", "H 0.774 -0.622 2.438", "H -1.231 0.696 1.420", "H 1.205 0.642 3.342", "H 0.743 1.218 -1.860", "H -2.568 1.722 -2.225", "H -0.245 -2.526 2.578", "H 1.751 -1.120 -0.410", "H 2.847 -0.165 -0.974", "H -1.166 0.937 -0.180", "H 3.939 1.207 0.986", "H 3.533 2.609 1.545", "H -3.532 -1.498 -0.650", "H 0.659 2.761 -1.414", "H -1.495 0.662 -2.607", "H -2.791 -0.188 -1.142"], "saddle 1": ["O 0.822 -1.688 -1.402", "O 2.155 -1.579 -1.981", "Ti 2.057 -0.039 -0.937", "O 3.788 0.414 -0.959", "O 1.015 1.203 -1.805", "N 1.596 -0.310 1.024", "Ti -0.231 0.331 2.000", "O -1.288 0.872 -0.218", "O 0.087 -0.050 3.557", "O -0.967 -1.582 1.437", "F 2.017 2.759 0.218", "O 0.363 2.170 1.838", "O -2.275 0.909 2.378", "O -2.441 -1.630 -0.779", "O -0.554 -0.674 -3.328", "H 0.196 -1.408 -2.167", "H 4.631 -0.041 -1.114", "H 1.234 2.137 -1.628", "H 2.348 0.105 1.587", "H -0.580 1.080 -0.862", "H -1.552 -1.700 0.639", "H -1.301 -2.161 2.140", "H -2.118 -2.215 -1.483", "H 1.285 2.528 0.923", "H 0.591 2.625 2.664", "H 1.646 -1.321 1.204", "H -2.836 1.026 1.593", "H -1.744 0.088 -0.586", "H -3.391 -1.816 -0.699", "H -2.793 0.400 3.023", "H -1.512 -0.661 -3.168", "H -0.248 0.228 -3.108"], "intermediate 1": ["O -2.222 0.465 -1.383", "O -2.443 1.330 -0.252", "Ti -0.758 1.906 -0.914", "O -1.222 2.931 -2.361", "O 0.409 0.780 -2.381", "N 0.277 0.525 0.351", "Ti 0.165 -1.565 0.207", "O 2.318 -1.396 1.554", "O -1.371 -1.712 -0.430", "O 1.248 -1.550 -1.338", "F -0.876 3.170 0.437", "O 1.271 2.869 -0.960", "O -2.635 -0.071 2.219", "O -0.499 -1.603 2.223", "O 0.648 -3.642 0.606", "H -1.952 -0.455 -0.989", "H -0.786 3.008 -3.223", "H 0.745 -0.116 -2.098", "H -0.030 0.805 1.288", "H 2.837 -2.215 1.524", "H -2.697 0.610 2.907", "H 1.719 2.772 -1.816", "H 1.269 0.772 0.308", "H -0.045 0.650 -3.229", "H -1.312 -1.018 2.340", "H 1.251 3.822 -0.773", "H -2.578 0.424 1.371", "H 2.927 -0.705 1.248", "H 0.146 -1.354 2.904", "H 2.212 -1.502 -1.233", "H 0.431 -3.992 1.486", "H 1.552 -3.940 0.410"], "saddle 2": ["O -2.063 1.114 -2.251", "O -2.910 1.872 -1.342", "Ti -1.354 2.913 -1.541", "O -1.605 3.997 -2.955", "O 0.431 2.382 -1.702", "N -0.709 1.445 0.939", "Ti -0.433 -0.427 0.765", "O 0.897 -0.390 2.456", "O -1.294 -0.796 -0.883", "O 1.312 0.271 -0.361", "F -1.548 4.048 -0.130", "O 1.696 -2.917 2.923", "O 2.105 -2.024 -1.684", "O -1.776 -1.029 1.834", "O 0.546 -2.323 0.514", "H -1.754 0.265 -1.695", "H -2.441 4.449 -3.159", "H 1.062 3.048 -2.022", "H -1.473 1.796 1.518", "H 1.217 -1.253 2.821", "H -1.544 -1.695 -1.147", "H 2.640 -3.113 3.033", "H 0.054 2.123 0.933", "H 1.078 1.056 -0.929", "H -2.615 -1.400 1.520", "H 1.233 -3.496 3.550", "H 3.023 -2.334 -1.728", "H 1.716 -2.242 -2.547", "H 0.640 0.169 3.206", "H 1.702 -0.409 -0.953", "H 1.022 -2.709 1.286", "H 1.144 -2.392 -0.271"], "the products' complex": ["O 1.271 -2.965 1.591", "O 1.939 -1.733 1.261", "Ti 0.301 -1.451 2.099", "O -0.828 -1.253 0.523", "O -1.088 -3.026 2.676", "N 0.511 3.044 -2.368", "Ti 0.886 0.908 -2.106", "O 1.868 1.182 -0.516", "O -1.035 1.203 -0.572", "O 2.016 0.737 -3.281", "F 0.799 -1.342 3.888", "O 0.457 -1.117 -1.717", "O -0.861 0.767 -3.450", "O -1.470 -0.355 3.004", "O 0.933 0.548 1.818", "H 2.836 1.218 -0.540", "H -1.636 -1.786 0.481", "H -1.734 -2.760 3.351", "H 1.348 3.600 -2.169", "H -0.694 -3.858 2.986", "H -1.109 0.348 -0.073", "H -1.900 1.343 -0.984", "H 0.217 3.277 -3.320", "H 1.219 -1.718 -1.737", "H -1.944 0.247 2.409", "H -0.032 -1.280 -0.841", "H -0.680 0.363 -4.314", "H -1.651 0.320 -3.106", "H -1.294 0.149 3.815", "H -0.224 3.376 -1.736", "H 0.262 1.219 2.017", "H 1.317 0.794 0.912"], "saddle 3": ["O 2.560 1.176 -1.287", "O 2.021 -0.143 -1.452", "Ti 0.137 -0.260 -2.210", "O -1.695 -0.618 -2.411", "O 0.486 0.787 -3.633", "N -0.424 0.841 -0.557", "Ti -0.991 -0.160 1.276", "O -0.155 -1.763 0.796", "O 0.455 0.503 2.213", "O -2.678 -0.600 -0.005", "F 0.619 -2.011 -2.427", "O -2.110 -0.665 2.624", "O 2.382 -1.663 0.383", "O -2.043 1.796 1.499", "O 2.809 1.484 1.317", "H 2.670 1.272 -0.290", "H -2.000 -1.283 -3.050", "H -0.189 1.110 -4.254", "H -1.189 1.455 -0.857", "H -3.027 -0.394 2.789", "H 0.355 0.803 3.130", "H -3.227 -1.357 0.250", "H 1.967 1.104 1.675", "H 2.312 -0.913 -0.501", "H 0.348 1.466 -0.303", "H -0.620 -2.428 0.263", "H 1.397 -1.810 0.608", "H -2.447 -0.699 -0.975", "H -1.556 2.607 1.279", "H -2.417 1.948 2.382", "H 2.734 -2.508 0.057", "H 3.514 0.920 1.671"]}, "run_times": ["search by a learned potential (OrbMol-v2) plus a model of solvation (32 atoms): 907 s on 32 vCPUs (Intel Xeon).", "convergence of saddles, with the descents to their ends, by B3LYP-D4 in C-PCM water, in PySCF, 13 runs (32 atoms): 566 to 5,606 s each on 16 vCPUs (AMD EPYC).", "relaxation of the lowest candidates by B3LYP-D4 in C-PCM water, in PySCF, 12 runs (32 atoms): 198 to 1,268 s each on 16 vCPUs (AMD EPYC, Intel Xeon).", "search by a learned potential (OrbMol-v2) plus a model of solvation, 9 runs (10 to 32 atoms): 38 to 2,312 s each on 16 vCPUs (AMD EPYC, Intel Xeon).", "vibrations by B3LYP-D4 in C-PCM water, in PySCF, 9 runs (32 atoms): 1,082 to 1,967 s each on 32 vCPUs (AMD EPYC, Intel Xeon).", "def2-TZVPD single points in PySCF, in four functionals in SMD water, and in ωB97M-V also in C-PCM and a vacuum, 15 runs (32 atoms): 1,248 to 1,827 s each on 8 vCPUs (AMD EPYC, Intel Xeon).", "relaxation of the lowest candidates by B3LYP-D4 in C-PCM water, in PySCF (17 atoms): 375 s on 8 vCPUs (AMD EPYC).", "vibrations by B3LYP-D4 in C-PCM water, in PySCF (17 atoms): 475 s on 16 vCPUs (AMD EPYC).", "relaxation of the lowest candidates by B3LYP-D4 in C-PCM water, in PySCF, 8 runs (2 to 15 atoms): 12 to 165 s each on 4 vCPUs (AMD EPYC, Intel Xeon).", "vibrations by B3LYP-D4 in C-PCM water, in PySCF, 4 runs (2 to 15 atoms): 7 to 311 s each on 4 vCPUs (AMD EPYC, Intel Xeon).", "search by a learned potential (OrbMol-v2) plus a model of solvation, 3 runs (2 to 10 atoms): 11 to 338 s each on 4 vCPUs (AMD EPYC).", "def2-TZVPD single points in PySCF, in four functionals in SMD water, and in ωB97M-V also in C-PCM and a vacuum, 5 runs (2 to 17 atoms): 11 to 660 s each on 4 vCPUs (AMD EPYC)."]}